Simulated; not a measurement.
{"formula": "CaMgP2O7", "space_group": "P-1", "property": "point defect", "of": {"defect": "Ca on Mg's site"}, "method": {"name": "r²SCAN supercell at one k-point, searched from several starting structures in PBEsol, corrected for its size, and set against HSE06's band edges", "program": "VASP 6.6.1, with our DFT code for the band edges and the permittivity, and pydefect 0.10.1 for the correction"}, "notes": ["Charges from +2 to −2 were calculated, in a supercell of 88 atoms whose images lie 9.5 Å apart. There, at one mean-value k-point, away from Γ, VASP relaxed 17 defect structures with PBEsol, and then, with r²SCAN, the best at each charge that the defect held. A relaxation stops, often at its first step in the second functional, once it is predicted to gain under 4 meV more in the first or 8 meV in the second, and that gain is counted. One that runs out of steps may have up to 50 meV left. The size correction (after Kumagai and Oba) uses a static permittivity of 6.8 to 10.7 by axis.", "O₂ is taken as no richer than at 1000 K and 1 bar, and all else is at 0 K.", "An electron that might trap itself beside it wasn't sought. This Ca has its usual valence at a charge of 0, so at −2 the last electrons may be trapped on the host's atoms beside it. Only the nearest neighbours are listed, so longer bonds may be left out. HSE06 often makes so wide a gap too narrow, by a few tenths of an eV or, in the widest, by over 2 eV, so levels may lie further from one edge or both than is given, and one just inside the true gap may be missed. The edges' error also passes into the formation energies of charged states, and of those with a shallow or localised carrier.", "The remaining notes are on the crystal's structure and ground state.", "The gap in r²SCAN is typically 20 to 30% too narrow, by our tests."], "caution": "Some of these results are doubtful; see the notes after them.", "structure": {"cell": {"a": 6.437, "b": 6.531, "c": 6.622, "alpha": 66.14, "beta": 87.03, "gamma": 82.52}, "sites": [["Ca", "2i", 0.14, 0.2313, 0.3203], ["Mg", "2i", 0.3512, 0.4017, 0.7251], ["P", "2i", 0.142, 0.7307, 0.2493], ["P", "2i", 0.3709, 0.8615, 0.8276], ["O", "2i", 0.029, 0.3949, 0.7828], ["O", "2i", 0.066, 0.8838, 0.3631], ["O", "2i", 0.2195, 0.8947, 0.0169], ["O", "2i", 0.2716, 0.7066, 0.7534], ["O", "2i", 0.3283, 0.5542, 0.3646], ["O", "2i", 0.3743, 0.1023, 0.6575], ["O", "2i", 0.4158, 0.244, 0.063]], "relaxed_in": "r²SCAN", "starting_structure": "a guess, made by putting other elements into another crystal's structure, and relaxing or resizing it with learned potentials"}, "values": {"host_band_gap_eV": 7.22, "stable_charges": [0], "further_charges_may_be_stable": true, "transition_levels": [], "formation_energy_with_fermi_level_at_valence_band_top_eV": {"0": 0.35}, "formation_energy_with_fermi_level_in_mid_gap_eV": 0.35, "growth_for_these_energies": {"favours_the_defect": "most", "chemical_potentials_from_elements_at_0_K_eV": {"Ca": -4.45, "Mg": -3.17}, "in_equilibrium_with": ["solid Ca₂P₂O₇", "solid Mg₂P₂O₇ from the Materials Project"]}}, "ground_state": {"method": "r²SCAN", "program": "our DFT code", "energy_above_hull_meV_per_atom": 0, "magnetic_order": "none"}, "notes_on_the_results": {"notes": ["Aligned by the mean electrostatic potential, HSE06's valence-band top lies 0.85 eV below r²SCAN's, and its conduction-band bottom 0.29 eV above r²SCAN's, whose gap is 6.08 eV with the supercell's settings. Unless it is said below, a deep level stays put while those edges move, so its depth changes by that edge's shift.", "At a charge of 0, it has 6 O at 2.28 to 2.37 Å, where Mg had 6 O at 2.07 to 2.19 Å. At a charge of −2, it has 6 O at 2.29 to 2.40 Å and 1 P at 2.78 Å, where Mg had 6 O at 2.07 to 2.19 Å, and one Ca atom has moved 1.1 Å away from the defect's site. At a charge of +1 the defect has the localised hole. 66% of its orbital is on one O, with 22% on another O nearby. The first O's bond to P, of 1.52 Å, lengthens by 0.04 Å, its bond to Mg, of 2.16 Å, lengthens by 0.14 Å, and its bond to Ca, of 2.57 Å, lengthens by 0.71 Å. The O moves 0.35 Å relative to those neighbours.", "The following capture's numbers are only for information, and aren't settled, since the energy of one of its two charges isn't. At a charge of +1 the defect can capture an electron from the conduction-band bottom, which frees 6.11 eV. The atoms then move, by 4.4 amu^½ Å in mass-weighted distance, and give 1.45 eV to phonons, so the emission peaks at 4.66 eV. Of that relaxation, 0.40 eV is the correction for the cell's size, mostly for the ions' polarisation beyond it. The motion and its forces are only those within the cell. By the forces that set off that motion, the phonons' mean energy is 77 meV, and so the Huang–Rhys factor is 19. That makes the band 0.79 eV wide at half its height in the cold, and 0.83 eV at 300 K. The two states' parabolas cross 3.7 eV up, which is the classical barrier to capture without light. Any error in HSE06's gap passes into these energies.", "At a charge of −2, but for the move of the conduction-band bottom to HSE06's, electrons are bound hardly more deeply than in the perfect crystal, if at all, and may lie on the host. So that charge isn't counted. A hole traps itself beside it by 1.10 eV, and in the perfect crystal by 1.15 eV, so the defect hardly binds it, and the energy and levels at a charge of +1 aren't counted. Whether a charge more negative than 0 is stable isn't known, since that turns on an energy that this method can't give.", "These numbers aren't settled, and are only for information. With the Fermi level at the valence-band top, the formation energy came out at −0.76 eV at a charge of +1, 7.12 eV at −1 and 12.19 eV at −2. A localised carrier's energy is from an orbital of the distorted cell without it, and moves with its band edge from r²SCAN to HSE06. Counted from the valence-band top, the runs put the level (+1/0) at 1.10 eV and the level (0/−2) at 5.92 eV."], "on_the_method": {"known_error": "This sort of defect wasn't checked systematically, but donors' levels deeper than 0.1 eV were 0.4 eV from measured ones on average, and anion vacancies' 0.6 eV; formation energies were 0.5 eV off for Schottky and Frenkel pairs, nearly all in halides, and a like calculation of neutral oxygen vacancies was 0.8 eV off."}}, "run_times": {"this_property": ["Our DFT code, r²SCAN single point (22 atoms, 48 k-points): 14 s on 4 vCPUs (AMD EPYC).", "Our DFT code, HSE06 single point with band energies (22 atoms, 3×3×3 k-mesh, bands at 1 k-point): 82 s on 16 vCPUs (AMD EPYC).", "Our DFT code, r²SCAN single point with band energies (22 atoms, 80 k-points, bands at 4 k-points): 12 s on 16 vCPUs (AMD EPYC).", "Our DFT code, r²SCAN DFPT Γ-point phonons, permittivity and Born charges with their ground state (22 atoms, 48 k-points, further k-points of its own for the field's response): 58 s on 16 vCPUs (AMD EPYC).", "pydefect, finite-size charge corrections, 22 runs: 2 to 7 s each on 4 vCPUs, summing to 70 s.", "Its runs, timed or not, include those on the perfect crystal, and any on an element, but not those behind its hull of competing phases."]}}